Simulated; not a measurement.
{"formula": "La3InS6", "space_group": "P2_12_12", "property": "piezoelectric response", "method": {"name": "r²SCAN, from the Berry phases and stresses of strained cells, the Born charges and the vibrations at Γ, at 0 K", "program": "dft", "known_error": "In our tests of r²SCAN on three crystals like wurtzite, d₃₃ was 2 to 20% from the measured one, and a soft crystal's coefficients, or those whose electrons' and atoms' parts largely cancel, can be much further off."}, "notes": ["The coefficients are the independent ones of one domain, in Voigt's notation, with x along a and y in the plane of a and b. e is for a held strain, and d for a free crystal. Both change sign in the inverted crystal.", "The remaining notes are on the crystal's structure and ground state.", "The gap in r²SCAN is typically 20 to 30% too narrow, by our tests."], "structure": {"cell": {"a": 14.012, "b": 17.003, "c": 4.09}, "sites": [["La", "4c", 0.0355, 0.2203, 0.2474], ["La", "4c", 0.1914, 0.6421, 0.2463], ["La", "4c", 0.2486, 0.3899, 0.2427], ["In", "2a", 0, 0, 0.9244], ["In", "2b", 0, 0.5, 0.7462], ["S", "4c", 0.0193, 0.3984, 0.2461], ["S", "4c", 0.103, 0.912, 0.2628], ["S", "4c", 0.1058, 0.1068, 0.7489], ["S", "4c", 0.114, 0.7432, 0.7476], ["S", "4c", 0.1767, 0.2823, 0.7447], ["S", "4c", 0.1861, 0.5168, 0.7459]], "relaxed_in": "r²SCAN", "starting_structure": "a measured one from the Crystallography Open Database"}, "values": {"largest_longitudinal_e_C_per_m2": 0.22, "largest_longitudinal_d_pC_per_N": 3.6, "largest_shear_d_pC_per_N": 11.5, "size_of_hydrostatic_d_pC_per_N": 0.0, "largest_longitudinal_g_mV_m_per_N": 21.5, "largest_thickness_coupling_k2_percent": 0.3, "largest_shear_thickness_coupling_k2_percent": 1.0, "largest_clamped_film_e31f_C_per_m2": 0.35, "largest_harvesting_figure_GPa": 0.69, "e_C_per_m2": {"e14": -0.14, "e25": -0.11, "e36": -0.32}, "d_pC_per_N": {"d14": -4.1, "d25": -3.3, "d36": -11.5}, "elastic_constants_GPa": {"C11": 114, "C12": 50.9, "C13": 47.1, "C22": 109, "C23": 37.0, "C33": 110, "C44": 34.4, "C55": 34.2, "C66": 27.6}}, "ground_state": {"method": "r²SCAN", "program": "dft", "energy_above_hull_meV_per_atom": 0, "magnetic_order": "none"}, "notes_on_the_results": {"notes": ["The longitudinal e is largest in size along (x, y, z) = (0.58, 0.58, 0.58), at −0.22 C/m². Of that, +0.05 comes from the electrons with the atoms held, and −0.27 from the atoms' shifts.", "A plate's most nearly longitudinal thickness vibration has a coupling k² of up to 0.3%, with the plate's normal along (x, y, z) = (0.58, 0.58, 0.57). Along it, the static permittivity with the cell held is 19.0, and the stiffness against stretching is 110 GPa. A shear thickness vibration's k² is up to 1.0%, with the normal along (x, y, z) = (0.73, 0.00, 0.68). Its motion is along (x, y, z) = (0.00, 1.00, 0.00), with an e of 0.23 C/m² in size and a stiffness at zero field of 30.7 GPa. The static permittivity along that normal is 19.2.", "In a film that its substrate holds in the plane, the transverse coefficient e₃₁,f, which is the charge on its faces for a stretch in the plane, is up to 0.35 C/m² in size, with the film's normal along (x, y, z) = (0.39, 0.39, 0.84). With that normal, e₃₁,f is +0.35 C/m² for a stretch along (x, y, z) = (−0.70, 0.72, −0.01), against −0.07 for one across that. Of the +0.35, −0.06 comes from the electrons with the atoms held, and +0.41 from the atoms' shifts, to which the vibration at 42 cm⁻¹ (79% In, 10% La and 10% S, by kinetic energy) gives +0.28. The harvesting figure e₃₁,f²/ε is up to 0.69 GPa, with the normal along (x, y, z) = (0.40, 0.40, 0.83), where the film's relative permittivity is 19.8.", "In size, the largest longitudinal d is 3.6 pC/N, along (x, y, z) = (0.58, 0.58, 0.58). The largest voltage coefficient g of a plate with electrodes on its faces, which is d over the free crystal's permittivity, both along its normal, is 21.5 mV m/N, along (x, y, z) = (0.58, 0.58, 0.56). The largest shear coefficient of any cut is 11.5 pC/N in size, with the field along c, and the shear in the plane normal to the field. The crystal isn't polar, so an equal pressure on all sides gives no polarisation."]}, "run_times": {"this_property": ["r²SCAN DFPT Γ-point phonons, permittivity and Born charges with their ground state (40 atoms, 28 k-points, further k-points of its own for the field's response): 12 min on 16 vCPUs (AMD EPYC).", "r²SCAN single point with Berry-phase polarisation, 7 runs (40 atoms, 48 k-points): 35 to 58 s each on 16 vCPUs (AMD EPYC), summing to 5.8 min.", "Together these used 4.7 vCPU-hours."]}}